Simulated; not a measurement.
{"material": "amorphous Hf₆₁Ba₂₇W₁₂ oxide", "family": "optical oxide films and glasses", "design": {"base": "Hf", "second": "W", "second_percent": 12, "third": "Ba", "third_percent": 27, "fourth": null, "fourth_percent": 0}, "nominal_atomic_percent": {"Ba": 9.47, "Hf": 21.4, "O": 64.91, "W": 4.21}, "method": "One cell of this glass, which learned potentials quenched from the melt and DFT then relaxed. One cell's values scatter about the glass's. Springs kept the hot anions from pairing. So fast a quench leaves more disorder than a real glass has, and the composition may really crystallise or unmix. VASP then calculated the cells in r²SCAN+rVV10 at one k-point, without spin. A cell counts as relaxed if no force is over 0.15 eV/Å. A learned potential proposes how the ions follow a strain or a field, and directions in which it slides are pinned. That can leave one cell's modulus a fifth too high. The moduli are Voigt's averages, an upper bound. Neighbours are counted within 1.32 times the cation's usual distance to its three nearest anions, and their means are over the cations. The mean bond length averages each kind of bond's median. The formation energy is from the elements' crystals and molecules, whose runs had their own cutoff and k-meshes, with no correction. The electrons' responses are plain r²SCAN's. The spectrum is of independent electrons on a finer mesh, with the empty bands raised by HSE06's shift. Tauc's line is fitted where α is 30,000 to 200,000 per cm, and no gap is given where it ends well below the cells' lowest transitions. The index is at 633 nm, from ε∞ in a finite field, with that spectrum's dispersion.", "check_against_measurements": {"summary": "Against measurements on dense films and bulk glasses of oxides and oxynitrides, this method's mean error, and its root-mean-square error in a change, were: density 1% low and 5% (45 cases); Young's modulus 18% low and 21% (29 cases); index 1% high and 3% (34 cases); dielectric constant κ 3% low and 37% (76 cases); Tauc gap 13% low and 23% (31 cases, and 1 with no value). Over amorphous materials of all sorts, they were 1% high and 2% for 50 bond lengths, and 1% high and 13% for 53 coordination numbers. No formation energy or thermal conductivity was compared.", "properties": {"density": {"bar": "met", "least_change_taken_as_resolved": "12%"}, "Young's modulus": {"bar": "missed, with an error in a change of 21% (23% among films), against a bar of 11% and 64% for predicting no change", "least_change_taken_as_resolved": "26%"}, "refractive index": {"bar": "missed, with an error in a change of 4.1% among films, against a bar of 3.5% and 19% for predicting no change", "least_change_taken_as_resolved": "7%"}, "dielectric constant κ": {"bar": "missed, with an error in a change of 37% (45% among films), against a bar of 15% and 90% for predicting no change", "least_change_taken_as_resolved": "57%"}, "Tauc gap": {"bar": "missed, with an error in a change of 23%, against a bar of 9% and 39% for predicting no change", "least_change_taken_as_resolved": "26%"}, "mean bond length": {"bar": "missed, with an error in a change of 2.7% among films, against a bar of 2% and 22% for predicting no change", "least_change_taken_as_resolved": "4%"}, "mean coordination number": {"bar": "missed, with an error in a change of 13% (15% among films), against a bar of 10% and 69% for predicting no change", "least_change_taken_as_resolved": "17%"}}}, "atoms_in_the_cell": {"Ba": 10, "Hf": 21, "O": 64, "W": 4}, "density_g_per_cm3": 7.496, "youngs_modulus_gpa": 76.243, "mean_coordination": 6.4, "mean_bond_length_angstrom": 2.299, "formation_energy_ev_per_atom": -3.428, "static_dielectric_constant": 13.547, "refractive_index": 1.939, "tauc_gap_ev": 4.762, "bulk_modulus_gpa": 62.058, "shear_modulus_gpa": 29.432, "electronic_dielectric_constant": 3.645, "hse06_gap_between_levels_at_gamma_ev": 4.063, "failures": [], "structure_from_the_learned_potential": {"cubic_cell_side_angstrom": 11.568, "positions_angstrom": {"Ba": [[11.169, 10.033, 5.582], [8.862, 3.9, 9.477], [3.48, 8.531, 5.837], [1.591, 5.146, 4.596], [9.323, 8.889, 9.498], [5.295, 8.453, 10.63], [4.373, 0.956, 0.924], [3.887, 4.3, 9.409], [9.353, 5.645, 5.71], [5.556, 4.244, 4.917]], "Hf": [[1.009, 7.102, 11.221], [2.166, 9.854, 9.191], [0.557, 7.02, 7.7], [9.942, 4.735, 1.797], [10.844, 0.823, 8.389], [5.292, 9.669, 2.711], [2.43, 9.163, 1.517], [2.463, 1.621, 6.639], [4.031, 6.416, 2.393], [4.785, 0.134, 8.308], [1.384, 1.096, 10.559], [8.27, 10.328, 1.618], [1.401, 4.1, 1.055], [7.458, 0.438, 10.125], [10.348, 7.907, 1.914], [7.14, 8.623, 5.337], [0.574, 3.915, 7.996], [7.353, 6.955, 2.513], [9.88, 1.686, 0.774], [7.971, 11.558, 6.997], [4.792, 0.428, 4.944]], "O": [[8.18, 7.641, 6.985], [3.663, 2.087, 5.048], [8.366, 10.109, 5.681], [5.552, 9.855, 4.817], [3.897, 1.976, 7.939], [6.428, 10.965, 1.698], [8.549, 1.254, 8.602], [2.398, 8.613, 10.735], [2.368, 7.148, 1.297], [7.87, 10.359, 11.15], [8.676, 0.635, 2.502], [10.943, 6.338, 0.722], [2.863, 4.675, 2.215], [1.396, 3.336, 6.326], [6.483, 4.122, 10.51], [1.508, 8.873, 7.565], [0.031, 7.658, 9.583], [5.582, 0.909, 10.034], [8.078, 3.649, 4.447], [10.776, 5.459, 8.005], [1.445, 11.125, 0.674], [7.944, 5.337, 1.024], [10.225, 9.769, 2.827], [9.167, 2.952, 2.356], [6.903, 10.706, 8.507], [10.891, 1.407, 10.485], [7.461, 7.105, 9.488], [5.933, 5.417, 2.564], [7.252, 6.773, 4.477], [0.024, 7.212, 5.804], [3.877, 6.13, 4.344], [0.527, 11.039, 9.462], [5.755, 7.831, 6.651], [0.703, 0.601, 6.932], [0.124, 4.438, 2.661], [2.043, 2.338, 0.458], [10.55, 2.757, 7.832], [4.125, 9.897, 0.903], [4.132, 11.316, 3.216], [8.872, 1.193, 5.29], [6.429, 1.572, 3.944], [3.506, 11.364, 6.396], [1.633, 5.213, 10.971], [5.656, 7.778, 1.717], [6.07, 0.664, 6.607], [5.037, 6.476, 8.664], [8.664, 8.237, 1.055], [7.099, 5.063, 7.335], [3.555, 8.48, 3.086], [1.476, 2.555, 9.147], [10.148, 11.078, 0.688], [9.847, 10.822, 7.692], [10.724, 3.572, 0.35], [8.23, 1.846, 11.353], [0.318, 8.786, 0.923], [2.985, 0.157, 9.788], [1.202, 10.073, 3.074], [4.725, 5.535, 0.304], [7.411, 9.006, 3.169], [4.107, 9.801, 8.57], [11.434, 1.033, 2.379], [1.9, 5.611, 7.826], [5.861, 3.021, 1.398], [9.512, 6.433, 3.014]], "W": [[8.178, 1.94, 3.831], [6.675, 6.718, 7.899], [0.055, 10.923, 1.883], [6.217, 4.559, 0.66]]}}, "structure_relaxed_by_dft": {"cubic_cell_side_angstrom": 11.509, "positions_angstrom": {"Ba": [[11.114, 10.01, 5.555], [8.815, 3.918, 9.447], [3.462, 8.458, 5.81], [1.602, 5.074, 4.57], [9.312, 8.879, 9.503], [5.288, 8.417, 10.569], [4.325, 0.965, 0.979], [3.906, 4.21, 9.413], [9.312, 5.552, 5.683], [5.496, 4.193, 4.927]], "Hf": [[1.01, 7.068, 11.148], [2.13, 9.747, 9.122], [0.542, 7.006, 7.604], [9.9, 4.724, 1.766], [10.768, 0.85, 8.345], [5.262, 9.615, 2.721], [2.435, 9.111, 1.481], [2.415, 1.628, 6.678], [4.012, 6.368, 2.37], [4.744, 0.103, 8.279], [1.392, 1.05, 10.474], [8.22, 10.276, 1.627], [1.399, 4.084, 1.017], [7.392, 0.46, 10.082], [10.316, 7.87, 1.936], [7.113, 8.575, 5.325], [0.578, 3.938, 8.003], [7.332, 6.909, 2.508], [9.838, 1.685, 0.78], [7.92, 0.012, 6.961], [4.723, 0.43, 4.943]], "O": [[8.175, 7.579, 6.945], [3.593, 2.093, 5.06], [8.333, 10.064, 5.661], [5.515, 9.812, 4.823], [3.924, 1.994, 7.916], [6.391, 10.933, 1.728], [8.498, 1.274, 8.552], [2.43, 8.566, 10.719], [2.318, 7.074, 1.298], [7.809, 10.322, 11.106], [8.64, 0.641, 2.477], [10.877, 6.333, 0.686], [2.882, 4.61, 2.18], [1.337, 3.332, 6.317], [6.429, 4.071, 10.456], [1.471, 8.86, 7.439], [0.129, 7.735, 9.497], [5.513, 0.917, 10.023], [7.974, 3.639, 4.419], [10.714, 5.494, 8.027], [1.473, 11.079, 0.636], [7.923, 5.315, 0.989], [10.166, 9.74, 2.813], [9.133, 2.956, 2.367], [6.826, 10.671, 8.479], [10.853, 1.407, 10.443], [7.456, 7.07, 9.46], [5.92, 5.371, 2.548], [7.213, 6.719, 4.473], [0.008, 7.139, 5.703], [3.872, 6.093, 4.324], [0.507, 10.966, 9.383], [5.744, 7.809, 6.66], [0.631, 0.607, 6.853], [0.147, 4.446, 2.625], [2.067, 2.355, 0.361], [10.48, 2.811, 7.809], [4.131, 9.858, 0.895], [4.062, 11.235, 3.223], [8.808, 1.203, 5.285], [6.36, 1.541, 3.931], [3.447, 11.312, 6.422], [1.601, 5.17, 10.832], [5.631, 7.731, 1.712], [6.019, 0.662, 6.57], [5.034, 6.386, 8.632], [8.632, 8.194, 1.069], [7.11, 5.012, 7.308], [3.533, 8.419, 3.055], [1.47, 2.426, 8.971], [10.098, 11.02, 0.662], [9.768, 10.764, 7.689], [10.691, 3.568, 0.327], [8.188, 1.856, 11.301], [0.313, 8.777, 0.906], [2.966, 0.107, 9.661], [1.2, 10.02, 3.054], [4.693, 5.494, 0.31], [7.372, 8.952, 3.173], [4.07, 9.675, 8.509], [11.405, 1.047, 2.326], [1.904, 5.62, 7.713], [5.869, 2.971, 1.42], [9.464, 6.39, 3.012]], "W": [[8.111, 1.936, 3.808], [6.671, 6.673, 7.873], [0.071, 10.854, 1.845], [6.197, 4.518, 0.672]]}}, "run_times": ["melt and quench on the learned potential PET-MAD-S 1.6 (with VASP's single points, to correct its pressure), 6 runs (97 to 102 atoms): 3,975 to 13,395 s each on 4 vCPUs (AMD EPYC, Intel Xeon).", "r²SCAN+rVV10 relaxation in VASP, 6 runs (97 to 102 atoms): 568 to 3,973 s each on 16 vCPUs (AMD EPYC).", "r²SCAN response to a field in VASP, 4 runs (97 to 99 atoms): 1,523 to 4,373 s each on 16 vCPUs (AMD EPYC, Intel Xeon).", "r²SCAN+rVV10 force constants in VASP, 4 runs (97 to 99 atoms): 928 to 1,326 s each on 16 vCPUs (AMD EPYC).", "r²SCAN+rVV10 elastic constants in VASP, 6 runs (97 to 102 atoms): 1,089 to 1,739 s each on 16 vCPUs (AMD EPYC, Intel Xeon).", "HSE06 levels in VASP, 4 runs (97 to 99 atoms): 344 to 431 s each on 16 vCPUs (AMD EPYC, Intel Xeon).", "r²SCAN optical spectrum in VASP, 4 runs (97 to 99 atoms): 562 to 1,301 s each on 16 vCPUs (AMD EPYC, Intel Xeon)."]}